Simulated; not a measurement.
{"formula": "La2Co2SnGeC", "space_group": "Cm", "property": "electric field gradients and quadrupole couplings", "method": {"name": "r²SCAN", "program": "dft", "known_error": "In our tests on 74 crystals, 83 quadrupole couplings of various elements lay typically 10% from the measured ones, and within 25% four times in five, though small ones can be far off."}, "notes": ["The gradients are for atoms at rest. Vzz is the tensor's principal value of largest size. A coupling is the size of eQVzz/h, for the isotope's tabulated quadrupole moment Q (Stone, IAEA, INDC(NDS)-0833, 2021). A site's number counts its element's sites in the structure's order.", "Spin–orbit coupling is left out, which can move the gradients at and beside Sn. In our tests it moved some heavy elements' by next to nothing, and Bi's in Bi₂Se₃ by over half.", "The remaining notes are on the crystal's structure and ground state.", "r²SCAN puts the magnetic metals Cr, Fe and Co too low in energy beside many of their compounds, so one that has been made can seem unstable, most of all where that element is among its competing phases."], "caution": "Some of these results are doubtful; see the notes after them.", "structure": {"cell": {"a": 11.192, "b": 4.252, "c": 7.316, "beta": 128.05}, "sites": [["La", "2a", 0, 0, 0], ["La", "2a", 0.1121, 0, 0.6373], ["Co", "2a", 0.3641, 0, 0.5576], ["Co", "2a", 0.7255, 0, 0.0764], ["Sn", "2a", 0.3796, 0, 0.2149], ["Ge", "2a", 0.7392, 0, 0.426], ["C", "2a", 0.5472, 0, 0.8132]], "relaxed_in": "r²SCAN", "starting_structure": "a calculated one from the Open Quantum Materials Database"}, "values": {"sites": {"La1": {"Vzz_1e21_V_per_m2": -6.93, "asymmetry": 0.82, "isotope": "139La", "quadrupole_coupling_size_MHz": 34.5, "highest_NQR_line_MHz": 6.86}, "La2": {"Vzz_1e21_V_per_m2": 3.1, "asymmetry": 0.76, "isotope": "139La", "quadrupole_coupling_size_MHz": 15.5, "highest_NQR_line_MHz": 3.11}, "Co1": {"Vzz_1e21_V_per_m2": 4.27, "asymmetry": 0.14, "Vzz_axis": "at 16° to its shortest bond (to C)", "isotope": "59Co", "quadrupole_coupling_size_MHz": 43.4, "highest_NQR_line_MHz": 9.28}, "Co2": {"Vzz_1e21_V_per_m2": 4.44, "asymmetry": 0.2, "Vzz_axis": "at 15° to its shortest bond (to C)", "isotope": "59Co", "quadrupole_coupling_size_MHz": 45.1, "highest_NQR_line_MHz": 9.64}, "Sn": {"Vzz_1e21_V_per_m2": 11.9, "asymmetry": 0.93}, "Ge": {"Vzz_1e21_V_per_m2": 11.4, "asymmetry": 0.61, "isotope": "73Ge", "quadrupole_coupling_size_MHz": 54.0, "highest_NQR_line_MHz": 8.73}, "C": {"Vzz_1e21_V_per_m2": -3.46, "asymmetry": 0.11}}}, "ground_state": {"method": "r²SCAN", "program": "dft", "energy_above_hull_meV_per_atom": 51, "magnetic_order": "none"}, "notes_on_the_results": {"notes": ["By Löwdin's projections, Co1's d orbitals hold 7.87 electrons, and dxy + dx²−y² − (dxz + dyz)/2 − dz² is +0.32, with z along the axis of Vzz; Co2's d orbitals hold 7.89 electrons, and dxy + dx²−y² − (dxz + dyz)/2 − dz² is +0.36, with z along the axis of Vzz. These counts move charge from anions to cations, so they compare only between sites with like neighbours, and to about 0.03 electron. A positive imbalance makes Vzz more positive, but uneven p orbitals, which aren't counted, often outweigh it.", "At La1, La2, Sn, Ge and C, a coarser mesh of k-points may change the gradient by up to a quarter, or by 0.04 × 10²¹ V/m² where it is small.", "Where the asymmetry is near 1, Vzz's sign and axis say little."]}, "run_times": {"this_property": ["r²SCAN single point with electric field gradients, 2 runs (7 atoms): 41 s (1,536 k-points) and 84 s (3,200 k-points) on 16 vCPUs (AMD EPYC).", "r²SCAN single point (7 atoms, 672 k-points): 24 s on 16 vCPUs (Intel Xeon).", "Together these used 40 vCPU-minutes."]}}